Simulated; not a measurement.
{"formula": "TiNbO4", "space_group": "Cm", "property": "dielectric response", "method": {"name": "PBEsol+U (U = 4 eV on Ti) perturbation theory, at 0 K", "program": "dft", "known_error": "In our tests of PBEsol on magnetic insulators, nearly all with a U, the electronic permittivity was typically 17% above the measured one (17 crystals, whose mean errors ran from 5 to 40%), and the static one typically 15% off, mostly too high, and at worst by about 43% (19, many measured at room temperature)."}, "notes": ["The remaining notes are on the crystal's structure and ground state.", "r²SCAN+U can choose the wrong magnetic order, or give one to a crystal that really has none.", "A U can give moments to a compound with one d electron that really has none, as it does the metal SrVO₃, and VO₂, whose ions really pair."], "caution": "The crystal's structure or ground state is in some doubt; see the notes after the results.", "structure": {"cell": {"a": 9.013, "b": 6.693, "c": 7.34, "beta": 114.04}, "sites": [["Ti", "2a", 0, 0, 0], ["Ti", "2a", 0.0253, 0, 0.5323], ["Ti", "2a", 0.3361, 0, 0.8514], ["Nb", "2a", 0.3507, 0, 0.3555], ["Nb", "2a", 0.6659, 0, 0.6626], ["Nb", "2a", 0.68, 0, 0.1699], ["O", "2a", 0.1009, 0, 0.8149], ["O", "2a", 0.2364, 0, 0.544], ["O", "2a", 0.4452, 0, 0.1577], ["O", "2a", 0.5768, 0, 0.8822], ["O", "2a", 0.7672, 0, 0.4767], ["O", "2a", 0.9038, 0, 0.2194], ["O", "4b", -0.0061, 0.2832, 0.5157], ["O", "4b", 0.1651, 0.1996, 0.1744], ["O", "4b", 0.3421, 0.3012, 0.8527]], "relaxed_in": "r²SCAN+U (U = 1.4 eV on Ti)", "starting_structure": "a calculated one from the Alexandria database"}, "values": {"static_permittivity": null, "electronic_permittivity": null, "ionic_permittivity": null, "refractive_index": null, "principal_refractive_indices": null, "birefringence": null, "reflectance_below_the_gap": null, "electronic_polarisability_Å3_per_formula_unit": null, "static_permittivity_tensor": null, "electronic_permittivity_tensor": null, "born_charges_e": null, "infrared_active_frequencies_cm-1": null, "permittivity_that_each_adds": null, "other_optical_frequencies_cm-1": null, "highest_polar_longitudinal_frequency_cm-1": null}, "ground_state": {"method": "r²SCAN+U", "program": "dft", "energy_above_hull_meV_per_atom": 24, "magnetic_order": "antiferromagnetic"}, "notes_on_the_results": {"notes": ["No permittivity is given. In r²SCAN+U the gap is under 0.3 eV, so the crystal was relaxed again in PBEsol+U, with a U of 4 eV on Ti. These results are for that crystal, and the structure that is given is the one from which it began. The new cell is 0.3% smaller. In PBEsol+U the crystal has no gap, so it screens a steady field completely.", "The remaining notes are on the crystal's structure and ground state.", "The crystal lies 24 meV per atom above another structure of this formula, one from Alexandria in space group C2/m."]}, "run_times": {"this_property": ["PBEsol+U single point, 3 runs (36 atoms, spin-polarised): from 13 s (24 k-points) to 3.2 min (264 k-points) on 16 vCPUs, summing to 3.8 min.", "PBEsol+U search for the lowest filling of the orbitals (36 atoms, 12 k-points, spin-polarised, light settings): 4.8 min on 4 vCPUs (Intel Xeon).", "PBEsol+U relaxation (36 atoms, 96 k-points, spin-polarised, 11 steps): 5.5 min on 16 vCPUs (Intel Xeon).", "PBEsol+U single point with band energies, 3 runs (36 atoms, 264 k-points, spin-polarised): from 1.8 min (bands at 15 k-points) to 18 min (bands at 292 k-points) on 16 vCPUs, summing to 25 min.", "Together these used 9.4 vCPU-hours."]}}